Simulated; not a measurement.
{"formula": "TlHg2Br5", "space_group": "Cmcm", "property": "relaxed structure and formation energy", "method": {"name": "r²SCAN+rVV10", "program": "our DFT code"}, "notes": ["The values with spin–orbit coupling rest on a further run, with no atom moved. All the others leave it out. In our tests on six compounds, our DFT code and VASP differed by 0.01 eV per atom on average in the coupling's effect on the formation energy.", "The hull is built from a list of measured and predicted phases of these elements, in the same method. Most of those were relaxed by a learned potential and then loosely by DFT, which in a few left the potential's cell as it was.", "Without spin–orbit coupling, which lowers free atoms of Tl, Pb, Bi and Po, the cohesive energy is too high.", "A label such as Br1 counts that element's sites, in the structure's order.", "The formation energy is relative to hcp Tl, solid Hg and solid Br₂.", "Our list of phases has no other structure of this formula, so none was compared.", "Without spin–orbit coupling, the gap in r²SCAN+rVV10 of a halide of Tl or Pb is typically about 10% too narrow."], "caution": "Some of these results are doubtful; see the notes after them.", "structure": {"cell": {"a": 5.949, "b": 11.751, "c": 14.544}, "sites": [["Tl", "4c", 0, 0.4781, 0.25], ["Hg", "8f", 0, 0.16, 0.5659], ["Br", "4c", 0, 0.7418, 0.25], ["Br", "8f", 0, 0.0409, 0.1289], ["Br", "8f", 0, 0.3488, 0.0224]], "relaxed_in": "r²SCAN+rVV10", "before_relaxation": {"source": "a calculated one from the Alexandria database", "space_group": "Cmcm", "cell": {"a": 6.591, "b": 12.488, "c": 15.137}, "sites": [["Tl", "4c", 0, 0.2311, 0.25], ["Hg", "8f", 0, 0.1642, 0.5658], ["Br", "4c", 0, 0.7383, 0.25], ["Br", "8f", 0, 0.0258, 0.1227], ["Br", "8f", 0, 0.3326, 0.029]]}}, "values": {"formation_energy_eV_per_atom": -0.622, "energy_above_hull_meV_per_atom": 34, "cohesive_energy_eV_per_atom": 2.03, "band_gap_eV": 2.27, "gap_is_direct": false, "least_direct_gap_eV": 2.54, "density_g_per_cm3": 6.57, "volume_Å3_per_atom": 31.77, "magnetic_order": "none", "formation_energy_with_spin_orbit_eV_per_atom": -0.595, "band_gap_with_spin_orbit_eV": 2.22, "least_direct_gap_with_spin_orbit_eV": 2.52, "dimensions_of_bonding": 3, "is_polar": false, "nearest_neighbours_Å": {"Hg–Br": 2.53, "Tl–Br": 3.1}, "neighbours": {"Tl": "7 Br (1 at 3.10, 4 at 3.53 and 2 at 3.64 Å) [2 more Br at 4.07 Å]", "Hg": "6 Br (2 at 2.53 to 2.56 and 4 at 2.92 to 3.16 Å, the nearest two 171° apart)", "Br1": "2 Hg at 2.92 Å and 1 Tl at 3.10 Å", "Br2": "2 Hg at 2.53 and 3.16 Å (95° apart) and 2 Tl at 3.53 Å", "Br3": "3 Hg (1 at 2.56 and 2 at 3.04 Å) and 1 Tl at 3.64 Å"}, "lowest_mixture_of_other_formulas": [{"formula": "TlHgBr3", "space_group": "Pnma", "share_of_atoms": 0.625, "formation_energy_eV_per_atom": -0.725, "structure_is_by_analogy": true}, {"formula": "HgBr2", "space_group": "Cmc2_1", "share_of_atoms": 0.375, "formation_energy_eV_per_atom": -0.542, "structure_is_from": "the Materials Project"}], "energy_above_that_mixture_meV_per_atom": 34}, "notes_on_the_results": {"notes": ["DFT reaches this structure both by itself and after a learned potential has taken the relaxation's first steps. No distortion of lower symmetry was looked for, except any that an order of spins or orbitals brings, so the crystal may be unstable against one.", "The crystal's relaxation moved far from the starting structure.", "Through its 7 Br, Tl shares edges with 2 Tl and 4 Hg, and corners with 8 Hg. Through its 6 Br, Hg shares edges with 2 Tl and 3 Hg, and corners with 4 Tl and 3 Hg (Hg–Br–Hg 133 to 156°).", "The strongest bonds, judged by their lengths, form a three-dimensional network, which would be layers without the Hg–Br bonds of 3.04 Å or more.", "No moments survive from a start with parallel spins.", "The band gap is indirect, from a point near k = (0.33, 0.9, 0) to a point near k = (0, 0, 0.39). The least direct gap lies at Γ. Here k is in the reciprocal axes of the conventional cell."], "on_the_method": {"known_error": "On compounds with a large volume per atom in our tests, it missed measured formation enthalpies by 0.06 eV per atom and volumes by 1.7% on average. Its competing phases and elements may have used any of our builds. Put on one zero, their energies agreed within 0.13 meV per atom in nine of ten, but about one magnetic run in fifty ended in another state."}}, "run_times": {"relaxation_and_ground_state": ["The learned potential PET-MAD, first guess at the structure, which DFT may not use (16 atoms): 13 s on 4 vCPUs (AMD EPYC).", "Our DFT code, r²SCAN+rVV10 single point, 3 runs (16 atoms, 16 k-points): from 19 s to 52 s (spin-polarised) on 4 vCPUs (Intel Xeon), summing to 2.0 min.", "Our DFT code, r²SCAN+rVV10 relaxation, 4 runs (16 atoms): from 13 s (16 k-points, 5 steps) to 28 s (12 k-points, 13 steps) on 16 vCPUs (Intel Xeon), summing to 76 s.", "Our DFT code, r²SCAN+rVV10 single point with band energies, 2 runs (16 atoms, 16 k-points): 7 s (bands at 67 k-points) and 21 s (bands at 49 k-points) on 16 vCPUs.", "Our DFT code, r²SCAN+rVV10 single point with band energies (16 atoms, 16 k-points, bands at 9 k-points): 30 s on 4 vCPUs (Intel Xeon).", "Our DFT code, r²SCAN+rVV10+SOC single point with band energies (16 atoms, 16 k-points, bands at 13 k-points): 30 s on 16 vCPUs (Intel Xeon).", "Together these used 47 vCPU-minutes."]}}